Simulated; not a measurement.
{"formula": "C18H18N2O", "space_group": "P2_1", "property": "electric field gradients and quadrupole couplings", "method": {"name": "r²SCAN+rVV10", "program": "dft", "known_error": "In our tests on 74 crystals, 83 quadrupole couplings of various elements lay typically 10% from the measured ones, and within 25% four times in five, though small ones can be far off."}, "notes": ["The gradients are for atoms at rest. Vzz is the tensor's principal value of largest size. A coupling is the size of eQVzz/h, for the isotope's tabulated quadrupole moment Q (Stone, IAEA, INDC(NDS)-0833, 2021). A site's number counts its element's sites in the structure's order.", "Our tests had no ²H, and no ¹⁴N in a molecule. Where water or a CH₃, NH₃ or NH₄ group turns, a measured coupling is an average, and can be far smaller.", "The remaining notes are on the crystal's structure and ground state.", "In a crystal of molecules, the gap in r²SCAN+rVV10 was typically 35 to 45% narrower than by G₀W₀ in our tests."], "caution": "Some of these results are doubtful; see the notes after them.", "structure": {"cell": {"a": 9.69, "b": 7.256, "c": 10.452, "beta": 108.19}, "sites": [["C", "2a", 0.0058, -0.001, 0.3188], ["C", "2a", 0.0107, 0.6796, 0.6063], ["C", "2a", 0.0164, 0.8781, 0.7917], ["C", "2a", 0.0295, 0.2086, 0.1437], ["C", "2a", 0.0479, 0.537, 0.8342], ["C", "2a", 0.1124, 0.5, 0.2838], ["C", "2a", 0.1321, 0.2647, 0.4624], ["C", "2a", 0.1897, 0.4131, 0.4163], ["C", "2a", 0.2068, 0.5863, 0.8748], ["C", "2a", 0.2373, 0.7251, 0.779], ["C", "2a", 0.3056, 0.5159, 0.9823], ["C", "2a", 0.3254, 0.4534, 0.5166], ["C", "2a", 0.3435, 0.3204, 0.6209], ["C", "2a", 0.3564, 0.8623, 0.8438], ["C", "2a", 0.4312, 0.5899, 0.5306], ["C", "2a", 0.4339, 0.9603, 0.2517], ["C", "2a", 0.4628, 0.3236, 0.7372], ["C", "2a", 0.4495, 0.0918, 0.3538], ["H", "2a", 0.0263, 0.4226, 0.8928], ["H", "2a", 0.0596, 0.3885, 0.6596], ["H", "2a", 0.0674, 0.6482, 0.5334], ["H", "2a", 0.0888, 0.9579, 0.8751], ["H", "2a", 0.0722, 0.6378, 0.2963], ["H", "2a", 0.1193, 0.9548, 0.3504], ["H", "2a", 0.1838, 0.5166, 0.2215], ["H", "2a", 0.2039, 0.095, 0.635], ["H", "2a", 0.2766, 0.4143, 0.0453], ["H", "2a", 0.2718, 0.6488, 0.7037], ["H", "2a", 0.3238, 0.96, 0.9088], ["H", "2a", 0.3396, 0.9667, 0.1624], ["H", "2a", 0.3872, 0.9374, 0.7665], ["H", "2a", 0.3671, 0.1973, 0.3414], ["H", "2a", 0.4186, 0.5544, 1.0062], ["H", "2a", 0.4196, 0.6936, 0.4531], ["H", "2a", 0.4531, 0.7904, 0.9048], ["H", "2a", 0.4748, 0.2242, 0.8171], ["O", "2a", 0.1154, 0.2126, 0.0804], ["N", "2a", 0.0996, 0.8177, 0.7018], ["N", "2a", 0.2244, 0.205, 0.5836]], "relaxed_in": "r²SCAN+rVV10", "starting_structure": "a measured one from the Crystallography Open Database"}, "values": {"sites": {"C1": {"Vzz_1e21_V_per_m2": -1.1, "asymmetry": 0.74}, "C2": {"Vzz_1e21_V_per_m2": 1.95, "asymmetry": 0.58}, "C3": {"Vzz_1e21_V_per_m2": 1.87, "asymmetry": 0.43}, "C4": {"Vzz_1e21_V_per_m2": 5.54, "asymmetry": 0.13}, "C5": {"Vzz_1e21_V_per_m2": -0.68, "asymmetry": 0.99}, "C6": {"Vzz_1e21_V_per_m2": 0.89, "asymmetry": 0.83}, "C7": {"Vzz_1e21_V_per_m2": -2.43, "asymmetry": 0.16}, "C8": {"Vzz_1e21_V_per_m2": 0.8, "asymmetry": 0.99}, "C9": {"Vzz_1e21_V_per_m2": 2.7, "asymmetry": 0.75}, "C10": {"Vzz_1e21_V_per_m2": 2.32, "asymmetry": 0.47}, "C11": {"Vzz_1e21_V_per_m2": 2.54, "asymmetry": 0.31}, "C12": {"Vzz_1e21_V_per_m2": 1.88, "asymmetry": 0.46}, "C13": {"Vzz_1e21_V_per_m2": -2.63, "asymmetry": 0.1}, "C14": {"Vzz_1e21_V_per_m2": 0.58, "asymmetry": 0.49}, "C15": {"Vzz_1e21_V_per_m2": 2.68, "asymmetry": 0.17}, "C16": {"Vzz_1e21_V_per_m2": 2.58, "asymmetry": 0.1}, "C17": {"Vzz_1e21_V_per_m2": 2.11, "asymmetry": 0.34}, "C18": {"Vzz_1e21_V_per_m2": 2.62, "asymmetry": 0.07}, "H1": {"Vzz_1e21_V_per_m2": 2.71, "asymmetry": 0.0, "isotope": "2H", "quadrupole_coupling_size_MHz": 0.187, "highest_NQR_line_MHz": 0.141}, "H2": {"Vzz_1e21_V_per_m2": 2.76, "asymmetry": 0.01, "isotope": "2H", "quadrupole_coupling_size_MHz": 0.19, "highest_NQR_line_MHz": 0.143}, "H3": {"Vzz_1e21_V_per_m2": 2.63, "asymmetry": 0.04, "isotope": "2H", "quadrupole_coupling_size_MHz": 0.182, "highest_NQR_line_MHz": 0.138}, "H4": {"Vzz_1e21_V_per_m2": 2.6, "asymmetry": 0.04, "isotope": "2H", "quadrupole_coupling_size_MHz": 0.179, "highest_NQR_line_MHz": 0.136}, "H5": {"Vzz_1e21_V_per_m2": 2.74, "asymmetry": 0.03, "isotope": "2H", "quadrupole_coupling_size_MHz": 0.189, "highest_NQR_line_MHz": 0.143}, "H6": {"Vzz_1e21_V_per_m2": 2.71, "asymmetry": 0.02, "isotope": "2H", "quadrupole_coupling_size_MHz": 0.187, "highest_NQR_line_MHz": 0.141}, "H7": {"Vzz_1e21_V_per_m2": 2.7, "asymmetry": 0.02, "isotope": "2H", "quadrupole_coupling_size_MHz": 0.187, "highest_NQR_line_MHz": 0.141}, "H8": {"Vzz_1e21_V_per_m2": 3.39, "asymmetry": 0.16, "isotope": "2H", "quadrupole_coupling_size_MHz": 0.234, "highest_NQR_line_MHz": 0.185}, "H9": {"Vzz_1e21_V_per_m2": 2.83, "asymmetry": 0.05, "isotope": "2H", "quadrupole_coupling_size_MHz": 0.195, "highest_NQR_line_MHz": 0.149}, "H10": {"Vzz_1e21_V_per_m2": 2.57, "asymmetry": 0.05, "isotope": "2H", "quadrupole_coupling_size_MHz": 0.178, "highest_NQR_line_MHz": 0.136}, "H11": {"Vzz_1e21_V_per_m2": 2.77, "asymmetry": 0.04, "isotope": "2H", "quadrupole_coupling_size_MHz": 0.191, "highest_NQR_line_MHz": 0.145}, "H12": {"Vzz_1e21_V_per_m2": 2.88, "asymmetry": 0.06, "isotope": "2H", "quadrupole_coupling_size_MHz": 0.199, "highest_NQR_line_MHz": 0.153}, "H13": {"Vzz_1e21_V_per_m2": 2.81, "asymmetry": 0.02, "isotope": "2H", "quadrupole_coupling_size_MHz": 0.194, "highest_NQR_line_MHz": 0.147}, "H14": {"Vzz_1e21_V_per_m2": 2.88, "asymmetry": 0.07, "isotope": "2H", "quadrupole_coupling_size_MHz": 0.199, "highest_NQR_line_MHz": 0.153}, "H15": {"Vzz_1e21_V_per_m2": 2.99, "asymmetry": 0.06, "isotope": "2H", "quadrupole_coupling_size_MHz": 0.207, "highest_NQR_line_MHz": 0.158}, "H16": {"Vzz_1e21_V_per_m2": 2.85, "asymmetry": 0.07, "isotope": "2H", "quadrupole_coupling_size_MHz": 0.197, "highest_NQR_line_MHz": 0.151}, "H17": {"Vzz_1e21_V_per_m2": 2.84, "asymmetry": 0.04, "isotope": "2H", "quadrupole_coupling_size_MHz": 0.196, "highest_NQR_line_MHz": 0.149}, "H18": {"Vzz_1e21_V_per_m2": 2.96, "asymmetry": 0.07, "isotope": "2H", "quadrupole_coupling_size_MHz": 0.205, "highest_NQR_line_MHz": 0.157}, "O": {"Vzz_1e21_V_per_m2": -17.3, "asymmetry": 0.32, "isotope": "17O", "quadrupole_coupling_size_MHz": 10.7, "highest_NQR_line_MHz": 3.15}, "N1": {"Vzz_1e21_V_per_m2": -10.5, "asymmetry": 0.05, "Vzz_axis": "at 69° to its shortest bond (to C)", "isotope": "14N", "quadrupole_coupling_size_MHz": 5.2, "highest_NQR_line_MHz": 3.97}, "N2": {"Vzz_1e21_V_per_m2": -7.19, "asymmetry": 0.12, "Vzz_axis": "at 90° to the line to its nearest atom, an H", "isotope": "14N", "quadrupole_coupling_size_MHz": 3.55, "highest_NQR_line_MHz": 2.77}}}, "ground_state": {"method": "r²SCAN+rVV10", "program": "dft", "energy_above_hull_meV_per_atom": 181, "magnetic_order": "none"}, "notes_on_the_results": {"notes": ["By Löwdin's projections, N1's p orbital along the axis of Vzz holds 1.68 electrons, and the two across it 1.12 each on average; N2's p orbital along the axis of Vzz holds 1.59 electrons, and the two across it 1.23 each on average. These counts move charge from anions to cations, so they compare only between sites with like neighbours, and to about 0.03 electron. In our tests such counts followed large changes of a gradient, but not always those of about 10%.", "Where the asymmetry is near 1, Vzz's sign and axis say little.", "The remaining notes are on the crystal's structure and ground state.", "Its volume ends 6% smaller than in the measured structure from which it began. The calculation leaves out thermal and zero-point expansion."]}, "run_times": {"this_property": ["r²SCAN+rVV10 single point with electric field gradients (78 atoms, 60 k-points): 61 s on 16 vCPUs (Intel Xeon).", "r²SCAN+rVV10 single point (78 atoms, 60 k-points): 27 s on 16 vCPUs (AMD EPYC).", "Together these used 23 vCPU-minutes."]}}